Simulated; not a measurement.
{"formula": "Pr2BiN", "space_group": "P4/nmm", "property": "Seebeck coefficient against doping and temperature", "of": {"carriers": "holes"}, "method": {"name": "Boltzmann equation at a constant relaxation time, on HSE06's bands without spin–orbit coupling, as our own script fitted them to its levels and r²SCAN's", "program": "Our DFT code and BoltzTraP2 26.3.1", "known_error": "In our tests on five undoped semimetals at 300 K, it had the wrong sign in two, and missed the measured coefficients by 8 to 79 μV/K, while it gave another, Fe₂VAl, a false gap of about 1 eV. In later tests with our DFT code on ScAs and WSi₂, whose bands overlap by over 1 eV, it had the right signs, and missed their small coefficients by up to 7 μV/K. Our only test on a doped crystal whose bands overlap by over 0.1 eV in r²SCAN was Cu₃SbSe₄, which is really a semiconductor, and there it missed measured coefficients by up to 370 μV/K. Those tests were with spin–orbit coupling."}, "notes": ["BoltzTraP2 interpolated the bands from 509 k-points that symmetry leaves distinct, and misses further points near the edges by about 5 meV.", "Each mass is that of one parabolic band with as many holes and the same conductivity or Seebeck coefficient. Those are of the holes alone, and count the undoped crystal's own among them.", "The values without an axis are for grains of all orientations side by side.", "While one sign of carrier conducts, the coefficient depends on how the relaxation time changes with energy, and not on its length. The second set of values has scattering in proportion to the density of states, which in doped crystals missed measurements by more, nearly always falling short, and sometimes had the wrong sign. Among undoped semimetals it had the measured sign in CoSi, NbP, NbAs, TaAs and ScAs, but on r²SCAN's bands not in Fe₂VAl.", "Doping only moves the Fermi level in the static crystal's bands, which is crude at 10²¹ per cm³. Phonon drag and polarons are left out, and whether the crystal can be so doped or so heated isn't calculated.", "The remaining notes are on the crystal's structure and ground state.", "Pr is calculated as trivalent, with its 4f electrons held in the core, so their moment and levels are left out. Its PAW file is pslibrary's, regenerated with an added f projector that was set by agreement with VASP.", "The ground state's values with spin–orbit coupling are our DFT code's without it, plus the changes that VASP finds in r²SCAN, since our DFT code can't add it with our PAW files that hold 4f electrons in the core."], "caution": "Some of these results are doubtful; see the notes after them.", "structure": {"origin_choice": 2, "cell": {"a": 4.751, "c": 9.429}, "sites": [["Pr", "2a", 0.75, 0.25, 0], ["Pr", "2c", 0.25, 0.25, 0.3272], ["Bi", "2c", 0.25, 0.25, 0.6951], ["N", "2c", 0.25, 0.25, 0.0835]], "relaxed_in": "r²SCAN+rVV10", "starting_structure": "a calculated one from the Materials Project"}, "values": {"net_doping_per_cm3": [1e+18, 1e+19, 1e+20, 1e+21], "seebeck_coefficient_microvolt_per_K": {"300 K": [-1, 0, 11, 29], "600 K": [9, 11, 29, 55], "900 K": [17, 19, 38, 77]}, "seebeck_coefficient_with_scattering_by_density_of_states_microvolt_per_K": {"300 K": [-8, -6, 9, 15], "600 K": [-9, -8, 7, 25], "900 K": [-11, -10, 2, 33]}, "seebeck_coefficient_by_axis_microvolt_per_K": {"a": {"300 K": [-41, -41, -37, 37], "600 K": [-48, -46, -28, 67], "900 K": [-43, -41, -20, 88]}, "c": {"300 K": [80, 78, 65, 20], "600 K": [122, 121, 106, 43], "900 K": [145, 144, 131, 66]}}, "conductivity_over_relaxation_time_1e18_per_ohm_m_s": {"300 K": [21, 21, 21, 71], "600 K": [24, 24, 25, 70], "900 K": [28, 28, 30, 70]}, "conductivity_over_relaxation_time_by_axis_1e18_per_ohm_m_s": {"a": {"300 K": [21, 21, 17, 55], "600 K": [24, 23, 21, 54], "900 K": [29, 29, 27, 54]}, "c": {"300 K": [21, 22, 30, 100], "600 K": [24, 24, 32, 100], "900 K": [27, 28, 34, 100]}}, "undoped_seebeck_coefficient_microvolt_per_K": {"300 K": -1, "600 K": 9, "900 K": 17}, "undoped_seebeck_coefficient_with_scattering_by_density_of_states_microvolt_per_K": {"300 K": -8, "600 K": -10, "900 K": -11}, "undoped_seebeck_coefficient_by_axis_microvolt_per_K": {"a": {"300 K": -41, "600 K": -48, "900 K": -43}, "c": {"300 K": 80, "600 K": 123, "900 K": 145}}, "undoped_conductivity_over_relaxation_time_1e18_per_ohm_m_s": {"300 K": 21, "600 K": 24, "900 K": 28}, "undoped_conductivity_over_relaxation_time_by_axis_1e18_per_ohm_m_s": {"a": {"300 K": 21, "600 K": 24, "900 K": 29}, "c": {"300 K": 21, "600 K": 24, "900 K": 27}}, "undoped_carriers_of_each_sign_per_cm3": {"300 K": 1e+20, "600 K": 1.3e+20, "900 K": 1.7e+20}, "fermi_level_below_the_valence_band_top_eV": {"300 K": [0.08, 0.08, 0.11, 0.38], "600 K": [0.08, 0.08, 0.11, 0.37], "900 K": [0.07, 0.07, 0.11, 0.36]}, "conductivity_mass_in_electron_masses": {"300 K": [0.31, 0.31, 0.33, 0.39], "600 K": [0.33, 0.33, 0.34, 0.4], "900 K": [0.35, 0.35, 0.36, 0.41]}, "seebeck_mass_in_electron_masses": {"300 K": [0.73, 0.73, 0.73, 0.96], "600 K": [0.8, 0.8, 0.81, 0.95], "900 K": [0.85, 0.85, 0.86, 0.97]}, "highest_power_factor_over_relaxation_time_1e10_W_per_m_K2_s": {"300 K": 6.9, "600 K": 22, "900 K": 41}, "doping_at_that_power_factor_per_cm3": {"300 K": 7e+20, "600 K": 8e+20, "900 K": 1e+21}, "seebeck_coefficient_at_that_power_factor_microvolt_per_K": {"300 K": 36, "600 K": 60, "900 K": 77}, "overlap_of_these_bands_eV": 0.22}, "ground_state": {"method": "r²SCAN+rVV10", "program": "our DFT code", "energy_above_hull_meV_per_atom": 7, "magnetic_order_without_4f_moments": "none"}, "notes_on_the_results": {"notes": ["The bands are r²SCAN's, corrected by a fit to HSE06's own levels at 88 k-points. Near the edges the fit misses a point that is left out of it by about 25 meV, on average.", "The bands have an overlap of 0.22 eV, against an overlap of 0.36 eV in r²SCAN. A narrow gap or an overlap can change much with the method, and these results with it. The 4f electrons of Pr are held in the core. That leaves out their moments, which would scatter the carriers, and their levels, which may lie in the gap and trap them.", "Within 0.3 eV of their top, the valence bands have maxima at a point near k = (0.08, 0.08, 0) (4 valleys), at Γ (one valley, 0.04 eV lower) and at a point near k = (0, 0, 0.33) (2 valleys, 0.15 eV lower). Here k is in the reciprocal axes of the conventional cell. Near the valence band's top the fit misses one of HSE06's own levels by 70 meV, so a valley there may be only the fit's, and the holes' masses and coefficients may be well off. Near the conduction band's bottom the fit misses one of HSE06's own levels by 66 meV. Valleys with a barrier of under 15 meV between them count as one.", "These bands leave out spin–orbit coupling, which our DFT code can't give with the PAW files that we made to hold 4f in the core. It would change the coefficient wherever it splits or moves a band's edge. In VASP's r²SCAN, the bands have an overlap of 0.29 eV with it, and an overlap of 0.35 eV without.", "If the real crystal has a gap, even HSE06 may leave it too narrow or closed, since the structure was relaxed without one, which can move the bonds that set it.", "The undoped crystal's own electrons and holes change the coefficient by 10 μV/K or more up to 10²⁰ per cm³ at 300 K, up to 10²⁰ at 600 K and up to 10²⁰ at 900 K, and the second set's often at heavier doping and lower temperature too. Those values, of which some even have their sign reversed, hang on the overlap, and on giving electrons and holes the same relaxation time.", "The undoped values hang on the overlap, and the coefficient above all on the assumption that electrons and holes have the same relaxation time. At 600 and 900 K the two sets disagree even in its sign, so the bands alone don't settle it.", "The highest power factor is sought among the dopings of 10¹⁷ to 10²¹ per cm³ that give the coefficient the carriers' own sign, and leave the Fermi level within 0.5 eV of the overlap. At 900 K it is still rising at one of those limits. At 300, 600 and 900 K its coefficient is under 100 μV/K in size, so the carriers' own conduction of heat would leave a poor thermoelectric.", "The remaining notes are on the crystal's structure and ground state.", "The ground state's bands, in r²SCAN+rVV10, touch or overlap only slightly, and that functional can close a real gap."]}, "run_times": {"this_property": ["Our DFT code, r²SCAN single point, 2 runs (8 atoms): 8 s (75 k-points) and 25 s (432 k-points) on 4 vCPUs (Intel Xeon).", "Our DFT code, r²SCAN single point with band energies, 4 runs (8 atoms): from 8 s (192 k-points, bands at 121 k-points) to 18 s (216 k-points, bands at 222 k-points) on 16 vCPUs (Intel Xeon), summing to 45 s.", "Our DFT code, r²SCAN single point with band energies, 7 runs (8 atoms): from 14 s (216 k-points, bands at 4 k-points) to 36 s (216 k-points, bands at 98 k-points) on 4 vCPUs (Intel Xeon), summing to 2.4 min.", "Gaussian-process model of a hybrid's correction to the bands, 5 runs: 2 to 3 s each on 4 vCPUs, summing to 12 s.", "Our DFT code, HSE06 single point with band energies, 4 runs (8 atoms, 75 k-points, light settings): from 4.1 min (bands at 18 k-points) to 9.3 min (bands at 22 k-points) on 16 vCPUs (Intel Xeon), summing to 26 min.", "BoltzTraP2, band interpolation and Boltzmann transport (8 atoms, 8 bands, 509 irreducible k-points): 10 s on 4 vCPUs (Intel Xeon).", "BoltzTraP2, band interpolation and search for valleys (8 atoms, 8 bands, 509 irreducible k-points): 11 s on 4 vCPUs (Intel Xeon).", "Together these used 7.3 vCPU-hours."]}}